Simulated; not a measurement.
{"formula": "Ta7Mo5", "space_group": "Cmmm", "property": "orbital make-up of the electronic states", "method": {"name": "r²SCAN, with Löwdin's projections of the states", "program": "our DFT code", "known_error": "In our tests on 61 crystals, our DFT code and VASP agreed within 0.05 eV on a centre and 1 point on a share nine times in ten, but another choice of orbitals often changes a share by 10 to 60% of itself, and typically moves a centre by 0.1 eV, or by 0.3 for an early metal's d and 0.7 for a metal's p."}, "notes": ["Our DFT code projects the states on free atoms' orbitals, made orthogonal by Löwdin's method, and our own script averages over energy, so counts and shares are approximate.", "A shell's centre is the mean energy of the middle 80% of its filled states, over all its element's atoms, and its marks are the means around their 10% and 90% points. Its count includes its share of the bonds, so a formally empty shell has one too.", "Energies are from the Fermi level, and states are counted down to −17 eV. A shell may have gaps between its marks, so its centre is a mean and needn't be a level. Weight in a distant band can pull a mark far out, and the centre too.", "Densities of states are of both spins, and are converged to about 5%, except beside narrow peaks and in dips. Those at the Fermi level are averaged over about 0.1 eV, so beside a steep edge they take in its tail.", "The rest of the states lies in shells that aren't named, such as most elements' outer s, or in no orbital, as between the atoms. Most metals' empty p shells aren't projected on, so their neighbours' counts and shares take in part of that weight.", "These states are calculated without spin–orbit coupling, which would split Ta 5d."], "structure": {"cell": {"a": 6.486, "b": 19.466, "c": 3.214}, "sites": [["Ta", "2a", 0, 0, 0], ["Ta", "4i", 0, 0.1701, 0], ["Ta", "8q", 0.2399, 0.4162, 0.5], ["Mo", "2b", 0.5, 0, 0], ["Mo", "4f", 0.25, 0.25, 0.5], ["Mo", "4i", 0, 0.3303, 0]], "relaxed_in": "r²SCAN", "starting_structure": "a calculated one from the Alexandria database"}, "values": {"filled_shells": {"Ta 5d": {"electrons_per_atom": 4.0, "centre_eV": -1.95, "lower_mark_eV": -4.0, "upper_mark_eV": -0.4}, "Mo 4d": {"electrons_per_atom": 5.3, "centre_eV": -2.17, "lower_mark_eV": -4.0, "upper_mark_eV": -0.6}}, "states_at_the_fermi_level_per_eV_per_atom": 0.77, "mean_states_per_eV_per_atom_in_ranges_from_the_fermi_level": {"−1.5 to 0 eV": 1.25, "−0.3 to 0 eV": 0.96, "0 to 0.3 eV": 0.64, "0 to 1.5 eV": 0.47}, "shares_at_the_fermi_level_percent": {"Ta 5d": 55, "Mo 4d": 29, "the rest": 16}, "states_at_the_fermi_level_per_eV_per_atom_of_its_element": {"Ta 5d": 0.72, "Mo 4d": 0.54}}, "ground_state": {"method": "r²SCAN", "program": "our DFT code", "energy_above_hull_meV_per_atom": 59, "magnetic_order": "none"}, "notes_on_the_results": {"notes": ["Within 1.5 eV of the Fermi level the density of states, per eV and atom and averaged over about 0.1 eV, is highest (1.51) at −0.70 eV. It stays above half of that from −2.43 to +0.03 eV, which reaches beyond those 1.5 eV. Within 1.5 eV of the Fermi level it is lowest (0.37) at +0.85 eV."]}, "run_times": {"this_property": ["Our DFT code, r²SCAN single point with density of states (12 atoms, 396 k-points, 2,420-point k-mesh for the density of states): 75 s on 16 vCPUs (Intel Xeon)."]}}